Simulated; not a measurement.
{"formula": "Nb4MoRu3", "space_group": "Pmmm", "property": "optical response and colour of a metal", "method": {"name": "r²SCAN", "program": "dft", "known_error": "In our tests on 21 metals, its reflectance near 633 nm missed the measured one by 4 percentage points in the median, but by 19 to 28 in copper, TiN and AuAl₂, and in an earlier test by 38 in VN."}, "notes": ["The spectrum is that of independent particles, without local fields or spin–orbit coupling. The free electrons' damping isn't calculated, but taken as 0.1 eV. The transitions between bands are smeared by 0.1 eV, and their lifetimes, which would smooth peaks and dips, are left out.", "A reflectance is a flat surface's at normal incidence, and the colour is that of its mirror reflection in daylight. They and ε are means over polarisations. The film is free-standing and has that mean ε, and the sunlight is AM1.5G. The sphere is far smaller than the wavelength, and a value for a range is a mean over photon energy. The dip is the lowest clear local minimum from 390 to 750 nm, and its place is only rough.", "These are the figures of the magnetic order that is given, and can change much with that order. The plasma energy and colour can be far off if the moments are false.", "The lowest plasmon is taken as the first energy at which ε₁ rises through zero with an ε₂ under 2, or under 5 if that zero is sharp. The strongest peak of energy loss can lie far higher. Over 8 eV ε₁ often grazes zero, so the plasmon can be many eV wide, and another zero could have counted. Its energy hasn't been tested against measurement."], "caution": "The crystal's structure or ground state is in some doubt; see the notes after the results.", "values": {"unscreened_plasma_energy_of_free_electrons_eV": 4.59, "least_unscreened_plasma_energy_over_polarisations_eV": 3.62, "polarisation_of_plasmon_and_onset": "along b", "lowest_plasmon_eV": 10.59, "interband_onset_eV": null, "reflectance_percent": {"450 nm": 61, "550 nm": 62, "633 nm": 62, "650 nm": 61}, "permittivity_at_633_nm": {"ε1": 12, "ε2": 41}, "dip_in_reflectance": {"wavelength_nm": 740, "reflectance_percent": 58}, "interband_ε2": {"0.5 eV": 92, "0.75 eV": 56, "1 eV": 40, "1.25 eV": 33, "1.5 eV": 33, "2 eV": 42, "3 eV": 28, "5 eV": 19}, "colour_CIELAB": {"L*": 83, "a*": -1, "b*": 1, "C*": 1}, "sunlight_absorbed_by_an_opaque_piece_percent": 37, "daylight_through_a_10_nm_film_percent": 10, "width_of_hyperbolic_range_eV": 0.0, "absorption_of_a_small_sphere_in_water_um2_per_um3": {"400 to 700 nm": 7.7, "700 to 1350 nm": 3.7}, "mean_interband_ε2_from_800_to_2500_nm": 46}, "structure": {"cell": {"a": 3.209, "b": 4.469, "c": 8.919}, "sites": [["Nb", "1a", 0, 0, 0], ["Nb", "1c", 0, 0, 0.5], ["Nb", "2r", 0, 0.5, 0.246], ["Mo", "1f", 0.5, 0.5, 0], ["Ru", "1h", 0.5, 0.5, 0.5], ["Ru", "2s", 0.5, 0, 0.2574]], "relaxed_in": "r²SCAN", "starting_structure": "a calculated one from the Alexandria database"}, "ground_state": {"method": "r²SCAN", "program": "dft", "energy_above_hull_meV_per_atom": 37, "magnetic_order": "ferromagnetic", "kind_of_order_is_decided_in_this_method": false}, "notes_on_the_results": {"notes": ["The free electrons' plasma energy is 4.59 eV (4.9 along a, 5.1 along b and 3.6 along c). The plasmon is given for light polarised along b, where the crystal conducts best. That polarisation's ε₁ first rises through zero at 1.14 eV, but with an ε₂ of 33 that is too damped to count as a plasmon. The lowest zero that is sharp, or has little loss, is the plasmon at 10.59 eV.", "Up to 8 eV, the mean ε₂ of the transitions between bands has a local peak of 42 at 2.0 eV. For light polarised along b, the ε₂ of the transitions between bands is already over 1 at 0.3 eV, the lowest energy that is looked at, so no onset is given. A clear window, in which it stays under 1 just above the plasmon, is looked for only where the plasmon lies under 5 eV.", "At 633 nm, depending on the polarisation, it reflects 61% along a, 60% along b and 63% along c, a contrast of 3 points.", "The absorption of a small sphere of it in water has no strong, clear peak between 0.5 and 5 eV, but rises to 27 μm² per μm³ by 5 eV. The sphere's plasmon needs ε₁ near −3.5 and a small ε₂.", "From 2.17 eV to 2.83 eV, ε₁ is negative for one polarisation and positive for another. But to count as hyperbolic it has to be larger in size than ε₂ in both, and no such range is 0.05 eV wide. Within that stretch it comes nearest at 2.64 eV, where ε is −1.2 + 33i along a, 1.7 + 30i along b and −2.0 + 30i along c.", "The remaining notes are on the crystal's structure and ground state.", "The magnetic order is undecided, since the lowest states are too close to rank with confidence. DFT often gives a metal weak moments that the real one lacks, so this one's may not be real."]}, "run_times": {"this_property": ["r²SCAN single point with independent-particle optics (8 atoms, 640 k-points, 320-point k-mesh for the optics, 141 bands, k·p interpolation between the k-points, spin-polarised): 77 s on 16 vCPUs (AMD EPYC)."]}}